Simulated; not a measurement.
{"material": "amorphous Zn₄₇Si₂₁Sn₁₇W₁₅ oxide", "nominal_atomic_percent": {"O": 62.69, "Si": 7.84, "Sn": 6.34, "W": 5.6, "Zn": 17.54}, "how_its_cells_were_made": "The learned potential PET-MAD-S 1.6 cooled 6 melts of about 101 atoms (starting temperature 2300 to 4000 K) at 52 to 88 K/ps, with its pressure corrected to DFT's, to 45% of their starting temperature, and then to 300 K in a few ps. VASP, in r²SCAN+rVV10 without spin, then relaxed each glass's atoms and volume at 0 K. Springs kept the hot anions from pairing. So fast a quench leaves more disorder than a real glass has, and the composition may really crystallise or unmix.", "cell": "Number 1 of 6. One cell's values scatter about the glass's.", "atoms_in_the_cell": {"O": 64, "Si": 8, "Sn": 6, "W": 6, "Zn": 18}, "structure": {"method": "A learned potential's quench, last relaxed in r²SCAN+rVV10 by our DFT code.", "cubic_cell_side_angstrom": 10.688, "positions_angstrom": {"O": [[5.49, 9.08, 3.23], [7.28, 0.6, 7.15], [2.11, 5.45, 4.86], [6.75, 2.82, 8.46], [1.24, 7.03, 1.07], [7.8, 7.63, 3.62], [1.54, 0.75, 7.18], [4.58, 1.99, 6.7], [6.03, 7.15, 1.67], [6.66, 1.6, 1.94], [9.28, 9.8, 5.5], [4.0, 7.3, 5.25], [4.15, 2.98, 1.82], [2.83, 5.25, 10.41], [8.67, 7.48, 6.51], [8.1, 5.28, 7.98], [0.85, 3.93, 9.11], [5.51, 4.86, 3.94], [10.38, 7.11, 9.17], [3.58, 10.43, 5.62], [8.31, 8.32, 0.71], [1.0, 10.59, 4.27], [2.18, 6.07, 7.76], [5.91, 9.84, 0.71], [4.46, 10.45, 8.64], [4.08, 0.58, 3.09], [2.19, 3.65, 6.86], [9.26, 3.62, 0.07], [3.38, 2.74, 4.36], [0.96, 9.31, 9.91], [7.83, 0.66, 10.4], [6.3, 0.78, 4.64], [10.23, 8.17, 2.83], [0.68, 10.14, 1.66], [7.96, 5.45, 5.19], [1.94, 1.9, 2.19], [4.25, 8.09, 7.66], [6.81, 3.37, 5.8], [1.0, 8.03, 4.8], [7.64, 3.76, 3.18], [8.88, 5.89, 1.48], [6.18, 6.55, 6.73], [6.0, 4.65, 0.36], [5.35, 1.58, 10.49], [1.26, 8.72, 7.39], [0.89, 4.41, 1.45], [9.67, 2.17, 2.43], [3.18, 2.59, 9.17], [0.58, 1.2, 10.22], [2.87, 0.08, 0.32], [2.79, 8.75, 2.78], [3.32, 5.78, 2.06], [6.02, 6.75, 9.68], [9.62, 9.56, 8.33], [3.91, 8.04, 10.67], [7.93, 10.12, 2.7], [10.32, 4.67, 3.88], [0.84, 2.52, 5.1], [6.01, 9.04, 5.86], [7.08, 9.01, 8.64], [8.81, 1.79, 5.21], [9.36, 2.43, 7.84], [10.5, 5.02, 6.6], [4.45, 4.7, 8.33]], "Si": [[1.27, 10.56, 0.2], [1.93, 5.62, 1.13], [5.12, 7.7, 6.33], [6.92, 4.41, 4.5], [3.36, 2.09, 2.9], [6.47, 0.72, 0.61], [0.22, 8.55, 8.68], [7.77, 6.14, 6.65]], "Sn": [[4.98, 1.74, 8.55], [7.97, 9.37, 6.91], [4.64, 6.2, 0.51], [2.77, 1.87, 6.0], [5.26, 8.69, 9.35], [9.41, 4.11, 2.09]], "W": [[0.74, 4.37, 5.25], [1.11, 9.06, 3.24], [7.2, 8.56, 2.28], [2.68, 4.55, 8.49], [5.02, 10.34, 4.44], [7.96, 2.2, 6.68]], "Zn": [[3.9, 9.46, 1.35], [7.42, 6.2, 0.37], [8.26, 2.44, 9.74], [3.38, 1.98, 0.31], [10.09, 5.28, 8.58], [0.48, 2.99, 0.21], [9.46, 7.97, 4.66], [3.88, 5.8, 3.96], [6.33, 4.81, 8.87], [8.46, 9.59, 9.95], [0.34, 10.2, 6.16], [2.97, 9.81, 7.56], [8.1, 1.33, 3.26], [2.16, 7.22, 6.15], [0.47, 1.54, 3.35], [10.09, 7.32, 0.98], [6.01, 3.47, 1.92], [0.63, 2.01, 8.38]]}}, "density": {"method": "The volume that VASP's r²SCAN+rVV10 gave after the learned potential's quench.", "known_error": "It was 4% from the measured density (root mean square) in 45 oxide glasses and dense films.", "g_per_cm3": 5.77}, "thermal_conductivity": {"method": "Calculated by the harmonic theory of Allen and Feldman, in r²SCAN+rVV10 without spin, by our plane-wave PAW DFT code. That relaxed the cell's atoms again at its volume, to 0.003 eV/Å, and found its force constants by perturbation theory, at 500 eV and Γ. They were interpolated to 4×4×4 wavevectors, with the long-ranged forces of the Born charges. A mode's diffusivity sums its couplings to the others by the heat flux, and we gave that sum's delta function a Gaussian's standard deviation of 1.1 meV, which is four spacings of the lower half of the modes. The modes have Bose–Einstein statistics, and the structure is frozen at every temperature. Anharmonicity, the long free paths of sound waves, any electrons' heat and a film's interfaces are left out.", "known_error": "It usually reads low, and it failed its check on films. For about 55 bulk oxide glasses at room temperature, it gave a median 0.8 of the measured value, and 0.65 to 1.1 for eight in ten. About a quarter of those were measured as diffusivities, which we multiplied by our own heat capacities. For 19 oxide and nitride films the median was 0.8 too, but that range was 0.5 to 1.6, and it predicted the changes between one laboratory's films no better than assuming none. In–Zn and In–Ga–Zn oxides read 0.45 to 0.75, and no oxide of Hf or Zr could be checked. Other temperatures are nearly unchecked, and the cold values can be much lower still, as Si₃N₄'s was at 100 K.", "at_300_k_w_per_m_k": 0.711, "along_x_y_and_z_at_300_k_w_per_m_k": [0.663, 0.673, 0.798], "by_temperature_w_per_m_k": {"100 K": 0.415, "150 K": 0.538, "200 K": 0.618, "250 K": 0.673, "300 K": 0.711, "400 K": 0.761, "500 K": 0.79, "600 K": 0.807}}, "dielectric_response": {"method": "Perturbation theory in r²SCAN+rVV10 by our DFT code, on a shifted 2×2×2 mesh, with the ions' part from the harmonic modes at Γ. One soft mode can dominate that part in a cell.", "known_error": "These weren't themselves checked against measurements. In 356 oxide cells both constants were a median 2% above those of a method in VASP, whose static constant erred by about 25% against measured oxides. That one was 1.6 to 1.8 times too high for five of nine films with much La or Zr, and only 0.4 to 0.6 of the four highest measured constants, those of Nb₂O₅, SrTa₂O₆, LaLuO₃ and a bismuth borate.", "electronic_dielectric_constant": 3.81, "static_dielectric_constant": 13.4, "mean_born_charges_e": {"O": -1.97, "Si": 3.38, "Sn": 4.11, "W": 5.51, "Zn": 2.31}}, "run_times": ["r²SCAN+rVV10 relaxation, perturbation theory with a field and Allen–Feldman sums in our DFT code (102 atoms): 561 s on 16 vCPUs (AMD EPYC)."]}